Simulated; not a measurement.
{"conductor": "Mo (bcc)", "boundary": "Σ17 (530)[001] symmetric tilt boundary", "disorientation_deg": 28.1, "guest": "W", "series": ["The resistance that guests add to the Σ17 (530)[001] symmetric tilt boundary of Mo (bcc)", "The resistance that W adds to conductors' grain boundaries"], "method": "Landauer transmission at zero bias between two semi-infinite perfect crystals, from plane-wave PAW DFT in our DFT code, in r²SCAN, PBEsol and LAK (the meta-GGA of Lebeda, Aschebrock and Kümmel), all on one structure. The junction's potential comes from a slab of 92 atoms, with about 15 Å or more of each crystal, k-points that span 38 Å or more, a Gaussian smearing of 0.1 eV and no search for lower electronic states. Each crystal's potential comes from a bulk run of its own. The plane waves fade out smoothly around 450 eV in r²SCAN, 330 eV in PBEsol and 570 eV in LAK. The conductance per area, G, is averaged over the electrons' energies at 300 K, with the atoms at rest, and is summed over 1,095 inequivalent k-points in r²SCAN, which the program refined. With G₁ and G₂ the perfect crystals' ballistic conductances, the specific resistance is 1/G − (1/G₁ + 1/G₂)/2, a formula that takes the arriving electrons' directions to be randomised. 1 fΩ m² is 10⁻¹⁵ Ω m². Those sizes and methods are of the cell with 3.46 guests per nm². The clean boundary has the same cutoffs, in its own repeat.", "structure_found_by": "The clean boundary is flat, ordered and at 0 K. 2,924 trials on interatomic potentials, ranked by the learned potential PET-MAD, proposed its forms. r²SCAN relaxed the best in a periodic bicrystal, whose boundaries are about 13 Å apart, and this is the lowest that ended soundly, or the simplest that ties with it. It was then set between two perfect crystals at r²SCAN's lattice, which were held at the offset of that bicrystal's grains, and r²SCAN relaxed the 20 Å between them again, in a slab with about 7 Å or more of each. At 1.15 guests per nm², a learned potential proposed the guest's sites, r²SCAN relaxed 7 of them, and the lowest sound one was taken. Each denser cell starts from that site in a smaller repeat, with no new search, so it needn't be the lowest form at its coverage, and whether it would form wasn't calculated. Every cell was relaxed as a bicrystal with guests at one of its two boundaries, whose grains could part and slide, and then between perfect crystals as the clean one was. The guests are an ordered array, and not a random one. The dilute guest had no moment over 0.1 μB, so no cell has spin.", "tests": "On 15 ordered grain boundaries in 11 conductors, 25 Å of each crystal in the slab changed the resistance by at most 0.5%. Relaxing a region about 10 Å thicker around each of those boundaries changed its resistance by at most 2%. As a second code, SIESTA with TBtrans repeated 200 of our smaller ordered boundaries in PBEsol, on the same structures and by the same formula. Of those, 95 had a guest, and 183 were drawn at random. It gave no result on 2 more. Our DFT code's whole resistance differed from SIESTA's by a median 1.3%, and by at most 20%. In seven null tests, in which the guest was the host's own atom in a shaken supercell, the resistance came within 1.5% of the clean boundary's, and our margin for a real change is twice that. Without the refined run, what the guests add in the main method moved by a median 0.2% of the clean boundary's resistance, and by at most 3%, in 51 cells of 19 cases. A null test at copper's coherent twin was then 3.6% off, so without that run the margin is 7% at a boundary that reflects under a tenth.", "lab_check": "We found no usable measurement of what a known amount of an impurity adds to a boundary's resistance. On elemental metals' clean boundaries this method missed its lab check, as in earlier studies, since real polycrystals resisted up to several times as much.", "the_dilute_site": {"about": "In r²SCAN, PBEsol and RPBE, on r²SCAN's structures, scaled to each method's lattice, at a fixed length and at 0 K. A negative energy favours the boundary over the guest's lowest site in the bulk. In 20 tests, twice the area moved such an energy by about 0.04 eV on average (3 to 6% of the mean size), and by 0.2 eV at most. The lab check above isn't of these energies.", "sort": "in place of Mo", "distance_from_the_boundary's_plane_A": 3.04, "segregation_energy_eV": {"r²SCAN": 0.03, "PBEsol": 0.03, "RPBE": 0.03}}, "by_coverage": [{"guests_per_nm2": 1.15, "guests'_spacing_along_their_rows_and_between_those_A": [9.5, 9.2], "doubts": ["Some of these results are doubtful; see the notes after them."], "results": {"r²SCAN": {"specific_resistance_fOhm_m2": 0.872, "conductance_per_fOhm_m2": 0.5859, "perfect_crystal's_ballistic_conductance_per_fOhm_m2": 1.2, "percent_of_channels_reflected": 51.1, "program's_estimate_of_the_k_sum's_error_in_the_conductance_percent": 0.7}, "PBEsol": {"specific_resistance_fOhm_m2": 0.819, "conductance_per_fOhm_m2": 0.6146, "perfect_crystal's_ballistic_conductance_per_fOhm_m2": 1.24, "percent_of_channels_reflected": 50.3, "program's_estimate_of_the_k_sum's_error_in_the_conductance_percent": 0.8}, "LAK": {"specific_resistance_fOhm_m2": 0.946, "conductance_per_fOhm_m2": 0.5517, "perfect_crystal's_ballistic_conductance_per_fOhm_m2": 1.15, "percent_of_channels_reflected": 52.2, "program's_estimate_of_the_k_sum's_error_in_the_conductance_percent": 0.9}}, "clean_boundary's_specific_resistance_fOhm_m2": {"r²SCAN": 0.861, "PBEsol": 0.811, "LAK": 0.937}, "added_resistance_fOhm_m2": {"r²SCAN": 0.011, "PBEsol": 0.007, "LAK": 0.009}, "added_as_percent_of_the_clean": {"r²SCAN": 1, "PBEsol": 1, "LAK": 1}, "agreement": "The change is within our margin of 3% in every method.", "in_r²SCAN": {"guest's_neighbours_within_1.25_times_its_shortest_bonds_A": {"Mo": [2.67, 2.73, 2.74, 2.75, 2.76, 2.76, 2.79, 2.99, 3.06, 3.07, 3.15, 3.15, 3.18, 3.18]}, "widening_over_the_clean_boundary_A": 0.0, "grains'_slide_from_the_start_A": 0.03, "largest_change_in_a_distance_under_3.5_A_from_the_start_A": 0.04, "guest's_Bader_charge_e": -0.16}, "notes_on_the_results": {"doubts": ["In r²SCAN and PBEsol and LAK this cell or the clean one lacks the second, refined self-consistent run, so their difference is less sure."]}}, {"guests_per_nm2": 3.46, "guests'_spacing_along_their_rows_and_between_those_A": [3.2, 9.2], "doubts": ["Some of these results are doubtful; see the notes after them."], "results": {"r²SCAN": {"specific_resistance_fOhm_m2": 0.86, "conductance_per_fOhm_m2": 0.5904, "perfect_crystal's_ballistic_conductance_per_fOhm_m2": 1.2, "percent_of_channels_reflected": 50.8, "program's_estimate_of_the_k_sum's_error_in_the_conductance_percent": 0.9}, "PBEsol": {"specific_resistance_fOhm_m2": 0.811, "conductance_per_fOhm_m2": 0.6176, "perfect_crystal's_ballistic_conductance_per_fOhm_m2": 1.24, "percent_of_channels_reflected": 50.1, "program's_estimate_of_the_k_sum's_error_in_the_conductance_percent": 0.9}, "LAK": {"specific_resistance_fOhm_m2": 0.935, "conductance_per_fOhm_m2": 0.5559, "perfect_crystal's_ballistic_conductance_per_fOhm_m2": 1.16, "percent_of_channels_reflected": 52.0, "program's_estimate_of_the_k_sum's_error_in_the_conductance_percent": 0.9}}, "clean_boundary's_specific_resistance_fOhm_m2": {"r²SCAN": 0.861, "PBEsol": 0.811, "LAK": 0.937}, "added_resistance_fOhm_m2": {"r²SCAN": -0.001, "PBEsol": 0.0, "LAK": -0.002}, "added_as_percent_of_the_clean": {"r²SCAN": 0, "PBEsol": 0, "LAK": 0}, "agreement": "The change is within our margin of 3% in every method.", "in_r²SCAN": {"guest's_neighbours_within_1.25_times_its_shortest_bonds_A": {"Mo": [2.68, 2.72, 2.74, 2.75, 2.75, 2.76, 2.78, 2.94, 3.05, 3.08, 3.17, 3.18], "W": [3.15, 3.15]}, "widening_over_the_clean_boundary_A": 0.01, "grains'_slide_from_the_start_A": 0.13, "largest_change_in_a_distance_under_3.5_A_from_the_start_A": 0.1, "guest's_Bader_charge_e": -0.11}, "notes_on_the_results": {"doubts": ["In r²SCAN and PBEsol and LAK this cell or the clean one lacks the second, refined self-consistent run, so their difference is less sure."]}}], "the_boundary": {"about": "In r²SCAN, for the clean boundary in the periodic bicrystal. A bond joins atoms within 3.8 Å. An atom is disturbed if its neighbours lie, as a root mean square, over a tenth of the shortest bond from their places in either grain.", "lattice_constants_A": [3.151, 3.151, 3.151], "energy_J_m2": 2.053, "excess_volume_A3_per_A2": 0.22, "repeat's_area_A2": 28.9, "the_boundary's_plane_is": "a glide plane", "disturbed_atoms_per_nm2": 34.6, "net_bonds_missing_per_nm2": 6.9, "shortest_distances_A": {"bicrystal": {"Mo–Mo": 2.45}, "bulk": {"Mo–Mo": 2.73}}}, "structure_at_3.46_guests_per_nm2": {"guest's_place_among_the_atoms_between_counted_from_0": 12, "repeat_in_the_plane_A": [[3.1508, 0.0, 0.0], [-1.5754, 9.186, 0.0]], "lower_crystal": {"fills_the_heights_below_A": 3.352, "vectors_A": [[3.1508, 0.0, 0.0], [1.5754, 9.186, 0.0], [1.5754, 2.1614, 0.5404]], "atoms_A": [["Mo", 0.394, 1.23, 6.324]]}, "atoms_between_A": [["Mo", -1.179, 8.795, 3.623], ["Mo", 1.967, 1.77, 4.167], ["Mo", 0.39, 3.932, 4.704], ["Mo", 1.97, 6.093, 5.247], ["Mo", 0.397, 8.252, 5.784], ["Mo", 0.398, 1.226, 6.322], ["Mo", 1.967, 3.386, 6.872], ["Mo", 0.393, 5.554, 7.401], ["Mo", -1.176, 7.71, 7.955], ["Mo", 1.97, 0.684, 8.488], ["Mo", 0.374, 2.832, 9.013], ["Mo", 1.954, 5.019, 9.55], ["W", 0.445, 7.152, 10.137], ["Mo", 0.451, 0.166, 10.618], ["Mo", 1.883, 2.3, 11.239], ["Mo", 0.267, 4.455, 11.607], ["Mo", -0.952, 6.667, 12.451], ["Mo", 0.616, 8.854, 12.666], ["Mo", 1.486, 4.215, 13.726], ["Mo", -0.047, 2.025, 13.792], ["Mo", -0.569, 8.936, 14.802], ["Mo", 1.05, 6.793, 15.121], ["Mo", -0.316, 4.629, 15.795], ["Mo", 1.241, 2.44, 16.235], ["Mo", 2.712, 0.321, 16.839], ["Mo", -0.435, 7.304, 17.364], ["Mo", 1.177, 5.159, 17.898], ["Mo", -0.393, 2.994, 18.435], ["Mo", 1.172, 0.84, 18.978], ["Mo", 1.168, 7.858, 19.509], ["Mo", -0.401, 5.7, 20.061], ["Mo", 1.173, 3.537, 20.594], ["Mo", 2.745, 1.378, 21.136], ["Mo", -0.408, 8.403, 21.677], ["Mo", 1.17, 6.24, 22.215], ["Mo", -0.401, 4.079, 22.759]], "upper_crystal": {"fills_the_heights_above_A": 23.029, "vectors_A": [[-3.1508, 0.0, 0.0], [-1.5754, -9.186, 0.0], [-1.5754, -2.1614, 0.5404]], "atoms_A": [["Mo", -0.404, 5.7, 20.057]]}}, "notes_on_the_results": {"doubts": ["In r²SCAN the guest hardly binds to this boundary, if at all, so it wouldn't gather there. Its site lies 3.0 Å from the plane, inside a grain."]}, "run_times": ["r²SCAN relaxation between two leads, in our DFT code (62 atoms): 21 s on one H200.", "r²SCAN relaxation of a bicrystal and its third vector, in our DFT code, 2 runs (144 atoms): 171 to 219 s each on 32 vCPUs (AMD EPYC, Intel Xeon).", "r²SCAN relaxation between two leads, in our DFT code, 2 runs (62 to 186 atoms): 187 to 806 s each on 32 vCPUs (AMD EPYC 9755, Intel Xeon).", "r²SCAN transmission in our DFT code, 2 runs (92 to 276 atoms): 3,114 to 20,283 s each on 32 vCPUs (AMD EPYC, AMD EPYC 9755).", "PBEsol transmission in our DFT code, 3 runs (92 to 276 atoms): 920 to 10,561 s each on 32 vCPUs (AMD EPYC, AMD EPYC 9755).", "LAK transmission in our DFT code, in which at least one calculation stopped for want of memory: 530 s on 32 vCPUs (AMD EPYC).", "LAK transmission in our DFT code (276 atoms): 637 s on one H100.", "r²SCAN transmission in our DFT code (92 atoms): 106 s on one H100.", "LAK transmission in our DFT code, 2 runs (92 atoms): 1,602 to 2,540 s each on 32 vCPUs (AMD EPYC, Intel Xeon).", "r²SCAN relaxation of a bicrystal and its third vector, in our DFT code, 2 runs (48 atoms): 49 to 246 s each on 16 vCPUs (Intel Xeon, Intel Xeon 6975P-C)."]}